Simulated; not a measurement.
{"material": "amorphous Zr₆₇Ti₂₅Ta₈ oxide", "nominal_atomic_percent": {"O": 67.11, "Ta": 2.63, "Ti": 8.22, "Zr": 22.04}, "how_its_cells_were_made": "The learned potential PET-MAD-S 1.6 cooled 6 melts of about 99 atoms (starting temperature 3500 to 3900 K) at 77 to 87 K/ps, with its pressure corrected to DFT's, to 45% of their starting temperature, and then to 300 K in a few ps. VASP, in r²SCAN+rVV10 without spin, then relaxed each glass's atoms and volume at 0 K. Springs kept the hot anions from pairing. So fast a quench leaves more disorder than a real glass has, and the composition may really crystallise or unmix.", "cell": "Number 2 of 6. One cell's values scatter about the glass's.", "atoms_in_the_cell": {"O": 68, "Ta": 4, "Ti": 8, "Zr": 21}, "structure": {"method": "A learned potential's quench, last relaxed in r²SCAN+rVV10 by our DFT code.", "cubic_cell_side_angstrom": 10.706, "positions_angstrom": {"O": [[2.38, 2.86, 2.19], [4.38, 2.84, 7.02], [2.7, 8.14, 2.11], [9.96, 0.41, 0.7], [9.63, 5.75, 5.4], [5.89, 4.81, 2.02], [8.43, 4.69, 7.89], [1.43, 4.93, 4.59], [7.02, 5.71, 0.1], [2.83, 6.88, 8.77], [5.9, 8.6, 5.81], [7.17, 2.82, 6.74], [0.69, 10.46, 8.86], [5.46, 9.8, 3.58], [0.11, 10.71, 3.83], [0.32, 2.54, 3.89], [5.37, 6.76, 7.58], [0.29, 9.53, 6.67], [0.5, 6.28, 2.57], [8.04, 10.51, 2.96], [2.67, 4.37, 9.08], [4.01, 5.4, 4.1], [8.54, 9.64, 8.17], [2.05, 8.78, 10.15], [4.79, 8.64, 0.56], [0.94, 4.6, 7.13], [1.1, 1.99, 10.55], [0.76, 7.07, 7.44], [0.07, 3.84, 1.47], [9.14, 6.1, 0.91], [4.99, 0.5, 6.02], [3.72, 0.15, 9.58], [3.74, 7.8, 4.8], [9.11, 1.59, 8.91], [5.3, 2.4, 3.14], [5.69, 4.17, 8.98], [8.42, 5.14, 3.11], [7.73, 7.08, 9.01], [3.07, 5.61, 1.79], [1.04, 7.57, 4.83], [10.6, 4.34, 9.59], [7.34, 6.46, 6.14], [4.96, 0.47, 1.21], [1.48, 5.95, 0.05], [10.28, 6.77, 9.51], [10.6, 8.72, 0.87], [6.41, 7.0, 3.57], [7.25, 10.6, 0.43], [6.18, 4.46, 5.19], [2.24, 0.2, 1.79], [5.95, 1.05, 8.75], [9.07, 8.32, 3.18], [6.06, 8.96, 9.09], [3.63, 5.29, 6.6], [2.08, 1.7, 7.11], [8.47, 8.89, 5.67], [9.0, 3.46, 4.86], [8.29, 3.69, 10.24], [4.8, 6.27, 10.23], [9.43, 0.91, 6.1], [7.29, 7.97, 1.16], [7.18, 1.51, 4.36], [3.07, 10.44, 4.16], [3.26, 2.64, 4.59], [8.66, 2.24, 2.12], [6.43, 2.46, 0.35], [3.24, 9.62, 7.02], [4.05, 3.63, 0.54]], "Ta": [[7.96, 4.61, 6.01], [8.78, 5.53, 9.68], [4.26, 5.44, 8.39], [9.82, 0.14, 7.74]], "Ti": [[4.22, 9.57, 5.34], [1.03, 5.61, 8.79], [0.03, 6.88, 0.89], [5.77, 4.12, 0.24], [6.27, 7.55, 10.35], [0.57, 6.0, 5.91], [7.32, 6.05, 2.13], [5.5, 10.55, 10.16]], "Zr": [[10.34, 9.0, 4.76], [4.04, 3.93, 2.74], [6.73, 1.32, 2.13], [10.33, 4.46, 3.37], [1.89, 1.35, 3.49], [3.96, 9.78, 2.23], [1.74, 8.76, 8.07], [9.21, 1.48, 4.15], [7.21, 8.79, 4.06], [3.17, 7.22, 0.28], [2.52, 3.46, 6.31], [8.74, 9.52, 1.34], [3.85, 0.94, 7.73], [2.46, 6.64, 3.51], [7.26, 2.6, 8.72], [9.77, 2.47, 0.31], [5.26, 6.4, 5.44], [1.94, 3.77, 0.36], [7.23, 8.22, 7.38], [5.6, 2.34, 5.27], [1.11, 10.53, 0.16]]}}, "density": {"method": "The volume that VASP's r²SCAN+rVV10 gave after the learned potential's quench.", "known_error": "It was 4% from the measured density (root mean square) in 45 oxide glasses and dense films.", "g_per_cm3": 5.56}, "thermal_conductivity": {"method": "Calculated by the harmonic theory of Allen and Feldman, in r²SCAN+rVV10 without spin, by our plane-wave PAW DFT code. That relaxed the cell's atoms again at its volume, to 0.003 eV/Å, and found its force constants by perturbation theory, at 500 eV and Γ. They were interpolated to 4×4×4 wavevectors, with the long-ranged forces of the Born charges. A mode's diffusivity sums its couplings to the others by the heat flux, and we gave that sum's delta function a Gaussian's standard deviation of 1.2 meV, which is four spacings of the lower half of the modes. The modes have Bose–Einstein statistics, and the structure is frozen at every temperature. Anharmonicity, the long free paths of sound waves, any electrons' heat and a film's interfaces are left out.", "known_error": "It usually reads low, and it failed its check on films. For about 55 bulk oxide glasses at room temperature, it gave a median 0.8 of the measured value, and 0.65 to 1.1 for eight in ten. About a quarter of those were measured as diffusivities, which we multiplied by our own heat capacities. For 19 oxide and nitride films the median was 0.8 too, but that range was 0.5 to 1.6, and it predicted the changes between one laboratory's films no better than assuming none. In–Zn and In–Ga–Zn oxides read 0.45 to 0.75, and no oxide of Hf or Zr could be checked. Other temperatures are nearly unchecked, and the cold values can be much lower still, as Si₃N₄'s was at 100 K.", "at_300_k_w_per_m_k": 1.04, "along_x_y_and_z_at_300_k_w_per_m_k": [1.04, 1.03, 1.05], "by_temperature_w_per_m_k": {"100 K": 0.474, "150 K": 0.692, "200 K": 0.85, "250 K": 0.962, "300 K": 1.04, "400 K": 1.14, "500 K": 1.19, "600 K": 1.23}}, "dielectric_response": {"method": "Perturbation theory in r²SCAN+rVV10 by our DFT code, on a shifted 2×2×2 mesh, with the ions' part from the harmonic modes at Γ. One soft mode can dominate that part in a cell.", "known_error": "These weren't themselves checked against measurements. In 356 oxide cells both constants were a median 2% above those of a method in VASP, whose static constant erred by about 25% against measured oxides. That one was 1.6 to 1.8 times too high for five of nine films with much La or Zr, and only 0.4 to 0.6 of the four highest measured constants, those of Nb₂O₅, SrTa₂O₆, LaLuO₃ and a bismuth borate.", "electronic_dielectric_constant": 4.92, "static_dielectric_constant": 22.0, "mean_born_charges_e": {"O": -2.58, "Ta": 6.14, "Ti": 4.85, "Zr": 5.33}}, "run_times": ["r²SCAN+rVV10 relaxation, perturbation theory with a field and Allen–Feldman sums in our DFT code (101 atoms): 547 s on 16 vCPUs (AMD EPYC)."]}